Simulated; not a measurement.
{"formula": "InSe", "space_group": "P-6m2", "property": "dielectric response", "method": {"name": "r²SCAN perturbation theory for the field, and r²SCAN+rVV10 finite displacements for the vibrations, at 0 K", "program": "dft", "known_error": "In our tests against measurements, in r²SCAN, electronic permittivities of main-group and closed-shell compounds were typically 4% too high (65 crystals), and static ones under 20 were 4% off (85, mostly measured at room temperature)."}, "notes": ["In our tests on crystals that have gaps under 1.5 eV and no Pb or Bi, the electronic permittivity was up to 40% off.", "The indices and the reflectance, at normal incidence, hold well below the gap and above the vibrations, and the polarisability is by Clausius and Mossotti's relation. A single permittivity is a mean over directions, and the single index and the reflectance follow from the mean electronic permittivity. The principal indices are listed lowest first, and the birefringence is their spread.", "Tensors have x along a and y in the plane of a and b, and a Born tensor is that of the atom at its site's listed position, with a row for each direction of the field. An element's sites are numbered in the structure's order.", "The listed frequencies are harmonic, at Γ and transverse, with each degenerate set given once. Stability away from Γ wasn't calculated.", "The static permittivity is for a cell that keeps its shape, so it leaves out any part from a piezoelectric strain."], "caution": "Some of these results are doubtful; see the notes after them.", "values": {"static_permittivity": 9.69, "electronic_permittivity": 7.23, "ionic_permittivity": 2.47, "refractive_index": 2.69, "principal_refractive_indices": [2.644, 2.71, 2.71], "birefringence": 0.066, "reflectance_below_the_gap": 0.209, "electronic_polarisability_Å3_per_formula_unit": 9.48, "static_permittivity_tensor": [[10.7, 0, 0], [0, 10.7, 0], [0, 0, 7.65]], "electronic_permittivity_tensor": [[7.34, 0, 0], [0, 7.34, 0], [0, 0, 6.99]], "born_charges_e": [{"site": "In1", "mean": 1.99, "tensor": [[2.39, 0, 0], [0, 2.39, 0], [0, 0, 1.18]]}, {"site": "In2", "mean": 2.0, "tensor": [[2.42, 0, 0], [0, 2.42, 0], [0, 0, 1.14]]}, {"site": "Se1", "mean": -1.98, "tensor": [[-2.4, 0, 0], [0, -2.4, 0], [0, 0, -1.14]]}, {"site": "Se2", "mean": -2.01, "tensor": [[-2.42, 0, 0], [0, -2.42, 0], [0, 0, -1.19]]}], "infrared_active_frequencies_cm-1": [18, 33, 176, 178, 191, 201], "permittivity_that_each_adds": [0.02, 0.0, 2.03, 0.19, 0.22, 0.0], "other_optical_frequencies_cm-1": [37, 41, 107, 114, 172, 174, 228, 228], "highest_polar_longitudinal_frequency_cm-1": 213}, "measured": ["Measured on InSe (layered, R3m): electronic permittivity 7.34 (in the basal plane, reflectivity).", "Measured on InSe (phase not stated): electronic permittivity 6.2 (in the basal plane).", "Measured: highest zone-centre phonon 226 cm⁻¹ (Raman scattering).", "Measured on InSe (phase not stated): static permittivity 10.6."], "structure": {"cell": {"a": 4.019, "c": 16.835}, "sites": [["In", "2g", 0, 0, 0.0827], ["In", "2h", "1/3", "2/3", 0.4173], ["Se", "2g", 0, 0, 0.342], ["Se", "2i", "2/3", "1/3", 0.158]], "relaxed_in": "r²SCAN+rVV10", "starting_structure": "a calculated one from the Materials Project"}, "ground_state": {"method": "r²SCAN+rVV10", "program": "dft", "energy_above_hull_meV_per_atom": 0, "magnetic_order": "none"}, "notes_on_the_results": {"notes": ["Of the 2.47 that the ions add to the mean permittivity, 2.03 comes from the vibration at 176 cm⁻¹ (kinetic energy 59% Se and 41% In) and 0.22 from that at 191 cm⁻¹ (59% Se and 41% In). The polar vibrations' mean frequency, weighted by what each adds and taken over inverse squares, is 177 cm⁻¹. That leaves out those under 176 cm⁻¹, which together add only 0.02.", "The lowest optical vibration's kinetic energy is 61% In and 39% Se, and the highest one's 69% In and 31% Se.", "The lowest frequency is too near zero to tell whether the crystal would distort, since for such a vibration a real one under 20 cm⁻¹ can't be told from an imaginary one.", "The remaining notes are on the crystal's structure and ground state.", "At its size, the gap in r²SCAN+rVV10 is typically 20 to 40% too narrow, by our tests, and can be under half the real one."]}, "run_times": {"this_property": ["r²SCAN+rVV10 finite-difference Γ-point phonons with their ground state (8 atoms, 243 k-points): 84 s on 16 vCPUs (AMD EPYC).", "r²SCAN DFPT permittivity and Born charges with their ground state (8 atoms, 243 k-points, 2,904-point k-mesh for the field's response in a reduced basis): 12 min on 16 vCPUs (Intel Xeon).", "Together these used 3.5 vCPU-hours."]}}